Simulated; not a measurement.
{"formula": "CH7F5N4Zr", "space_group": "Pnma", "property": "effective masses", "method": {"name": "r²SCAN+rVV10 without spin–orbit coupling or phonons, as the bare bands' conductivity masses, averaged over each edge's carriers at 300 K", "program": "The DFT code and BoltzTraP2 26.3.1"}, "notes": ["A carrier's mass is the harmonic mean over directions.", "The distance to the next band is the least at one k-point, among the states within 0.1 eV of the edge.", "A density-of-states mass gives the effective density of states at 300 K, and can lie under the conductivity mass where a band isn't parabolic.", "Values are capped at 50 mₑ. A heavier mass is only rough, and the interpolation's noise can make it far too light.", "Coordinates of k are in the reciprocal axes of the conventional cell.", "The remaining notes are on the crystal's structure and ground state.", "The gap in r²SCAN+rVV10 is typically 20 to 30% too narrow, by our tests."], "caution": "Some of these results are doubtful; see the notes after them.", "structure": {"cell": {"a": 6.622, "b": 6.698, "c": 15.903}, "sites": [["Zr", "4c", 0.0704, 0.25, 0.2072], ["C", "4c", 0.1105, 0.25, 0.5546], ["N", "4c", 0.0031, 0.25, 0.6257], ["N", "4c", 0.0156, 0.25, 0.4812], ["N", "4c", 0.2922, 0.25, 0.8781], ["N", "4c", 0.3107, 0.25, 0.5593], ["H", "4c", 0.072, 0.25, 0.6826], ["H", "4c", 0.093, 0.25, 0.4267], ["H", "4c", 0.3777, 0.25, 0.6163], ["H", "4c", 0.3987, 0.25, 0.5071], ["H", "4c", 0.3629, 0.25, 0.0197], ["H", "8d", 0.241, 0.1286, 0.8463], ["F", "4c", 0.0726, 0.25, 0.0832], ["F", "4c", 0.2548, 0.25, 0.3221], ["F", "4c", 0.3798, 0.25, 0.1822], ["F", "8d", 0.0577, 0.5438, 0.2177]], "relaxed_in": "r²SCAN+rVV10", "starting_structure": "a measured one from the Crystallography Open Database"}, "values": {"electron_mass_mₑ": 16, "electron_masses_by_direction_mₑ": {"along a": 7.4, "along b": 19, "along c": "over 50"}, "electron_density_of_states_mass_mₑ": 18, "effective_density_of_conduction_states_at_300_K_per_cm3": 1.9e+21, "conduction_bottom_at": "near k = (0.29, 0.5, 0)", "distance_to_the_next_conduction_band_eV": 0.0, "hole_mass_mₑ": 36, "hole_masses_by_direction_mₑ": {"along a": 16, "along b": "over 50", "along c": "over 50"}, "hole_density_of_states_mass_mₑ": 21, "effective_density_of_valence_states_at_300_K_per_cm3": 2.5e+21, "valence_top_at": "zone-boundary point k = (0.5, 0, 0)", "distance_to_the_next_valence_band_eV": 0.0}, "ground_state": {"method": "r²SCAN+rVV10", "program": "dft", "energy_above_hull_meV_per_atom": 76, "magnetic_order": "none"}, "notes_on_the_results": {"notes": ["Electrons, whose edge lies at a point near k = (0.29, 0.5, 0): 7.44 mₑ along a, 18.8 along b and over 2500 along c, with a harmonic mean of 16.0. Their density-of-states mass, with all bands and valleys, is 18.1 mₑ. Two bands meet at the edge, to within 5 meV.", "Holes, whose edge lies at the zone-boundary point k = (0.5, 0, 0): 15.9 mₑ along a, 60 along b and 340 along c, with a harmonic mean of 36.4. Their density-of-states mass, with all bands and valleys, is 21.2 mₑ. Two bands meet at the edge, to within 5 meV.", "A check of the slopes at some points suggests that the interpolation makes the electrons about 7% too light."], "on_the_method": {"known_error": "We have no test on bands as narrow as its electrons' and holes', whose masses depend strongly on the functional, and whose real carriers often hop as small polarons."}}, "run_times": {"this_property": ["r²SCAN+rVV10 single point with band energies, 6 runs (72 atoms, 18 k-points): from 11 s (bands at 2 k-points) to 1.9 min (bands at 320 k-points) on 16 vCPUs (AMD EPYC), summing to 6.2 min.", "BoltzTraP2, band interpolation and Boltzmann transport (72 atoms, 17 bands, 190 irreducible k-points): 5 s on 4 vCPUs (AMD EPYC).", "Together these used 1.7 vCPU-hours."]}}